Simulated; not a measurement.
{"formula": "MnP3O9", "space_group": "Cc", "property": "magnetic ground state among collinear orders", "method": {"name": "r²SCAN+U (U = 1.7 eV on Mn)", "program": "dft", "known_error": "On oxides and halides with a U in our tests, it told rightly whether a magnet has a net moment or is an antiferromagnet in 158 of 184, missed measured ordered moments by 0.3 μB on average, and gave an order to 10 of 11 that really have none. Its competing phases and elements may have used any of our builds. Put on one zero, their energies agreed within 0.13 meV per atom in nine of ten, but about one magnetic run in fifty ended in another state."}, "notes": ["The moments are spins alone, and a site's is that within a sphere whose radius is about 0.4 of its atom's shortest bond.", "In our tests on oxides, the gap in r²SCAN with a U missed measured ones by 0.5 eV on average, and was about as often too wide as too narrow."], "caution": "Some of these results are doubtful; see the notes after them.", "values": {"magnetic_order": "ferromagnetic", "kind_of_order_is_decided_in_this_method": false, "net_moment_μB_per_formula_unit": 4.0, "magnetisation_T": 0.29, "site_moments_μB": {"Mn": 3.35}, "list_of_orders": [{"order": "spins opposed in all of the Mn–Mn pairs at 5.41 Å, none at 5.62 Å and all at 7.28 Å", "energy_meV_per_magnetic_atom": -0.1}, {"order": "parallel spins", "energy_meV_per_magnetic_atom": 0}, {"order": "spins opposed in all of the Mn–Mn pairs at 5.41 Å, half at 5.62 Å and half at 7.28 Å", "energy_meV_per_magnetic_atom": 0.2}, {"order": "spins opposed in half of the Mn–Mn pairs at 5.41 Å, all at 5.62 Å and half at 7.28 Å", "energy_meV_per_magnetic_atom": 0.3}]}, "structure": {"cell": {"a": 13.021, "b": 6.525, "c": 9.362, "beta": 125.07}, "sites": [["Mn", "4a", 0, 0.2377, 0], ["P", "4a", 0.1402, 0.4028, 0.8252], ["P", "4a", 0.2551, 0.0463, 0.7606], ["P", "4a", 0.3551, 0.3926, 0.6656], ["O", "4a", 0.0373, 0.3386, 0.8432], ["O", "4a", 0.099, 0.498, 0.1584], ["O", "4a", 0.139, 0.0408, 0.1029], ["O", "4a", 0.2259, 0.2084, 0.8601], ["O", "4a", 0.2331, 0.4493, 0.481], ["O", "4a", 0.3221, 0.1676, 0.6895], ["O", "4a", 0.347, 0.096, 0.3997], ["O", "4a", 0.3733, 0.4734, 0.3051], ["O", "4a", 0.4662, 0.3747, 0.6558]], "relaxed_in": "r²SCAN+U (U = 1.7 eV on Mn)", "starting_structure": "a calculated one from the Alexandria database"}, "ground_state": {"method": "r²SCAN+U", "program": "dft", "energy_above_hull_meV_per_atom": 14}, "notes_on_the_results": {"notes": ["By their coarse meshes of k-points, the list's energies can be several meV off.", "The lowest orders that were compared lie within 1 meV per magnetic atom of each other, so in this method the crystal would order only below about 10 K, if at all, unless other pairs of spins couple more strongly.", "The crystal lies 14 meV per atom above another structure of this formula, one from the Materials Project in space group Pccn.", "The magnetic order is undecided, since the lowest states are too close to rank with confidence. One of them has opposed spins and no net moment, and the values are for another.", "No state is clearly lower than this one, of those found from ten collinear starts. The list's distances and energies, per Mn, are from rougher runs with fewer k-points, on the structure relaxed from parallel spins. With the full k-points, and relaxed only where that promised a gain, the best other state lies 0.1 meV per Mn lower. That is so slight that parallel spins are shown by convention. The gap depends on the order: in r²SCAN+U and on the same k-points, another state, with opposed spins and no net moment, has a gap that is 0.11 eV wider. The list leaves out further states, from +0.4 up.", "The electrons with a U may settle in several states, and this is the lowest that a search found in this cell."]}}